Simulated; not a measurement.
{"series": "Ca on Si's site in 4H-SiC, at each charge, as a scatterer of heat", "what_changes": "the charge", "about": "These values are gathered from the members' own records, and the series may have further members that aren't given here. A pair of members is compared in the methods that have both. The methods disagree on it if two put it in opposite orders, each by more than any stated margin, and it's otherwise too close to tell if one is within that margin. Signs are counted likewise. A percentage is null where the mean size is within the margin. Agreement between methods doesn't show that they're right.", "quantities": [{"quantity": "the thermal resistivity that 1e20 defects per cm³ add at 300 K, in m K/kW", "methods_and_checks": ["Each value is from VASP's force constants in that method, our T-matrix for one defect, and phono3py's Boltzmann equation, with our own sum over the three lowest branches. HSE06 and PBEsol take part of their force constants from r²SCAN, so the three aren't independent. Scattering by free carriers is left out, and for dopants that give them the measured added resistivity is typically four times r²SCAN's. For other impurities r²SCAN's is typically off by a factor of 1.6, either way. Both missed our pass mark of 1.5. Defects nearly always lower the conductivity, so the tally of signs says little here."], "members": [{"member": "a charge of +1", "note": "It's at 2a (0, 0, 0).", "r²SCAN": 4.49, "HSE06": 4.48, "PBEsol": 4.74}, {"member": "a charge of −2", "note": "It's at 2a (0, 0, 0).", "r²SCAN": 3.35, "HSE06": 3.33, "PBEsol": 3.64}], "agreement": {"all methods": {"on_each_member's_sign": {"agree": 2, "disagree": 0}, "on_each_pair's_order": {"agree": 1, "disagree": 0}}, "HSE06 against r²SCAN": {"on_each_member's_sign": {"agree": 2, "disagree": 0}, "on_each_pair's_order": {"agree": 1, "disagree": 0}, "mean_difference": -0.015, "mean_absolute_difference_as_percent_of_the_mean_size": 0.4, "mean_absolute_difference_in_changes_between_members_as_percent_of_their_mean_size": 0.9}, "PBEsol against r²SCAN": {"on_each_member's_sign": {"agree": 2, "disagree": 0}, "on_each_pair's_order": {"agree": 1, "disagree": 0}, "mean_difference": 0.27, "mean_absolute_difference_as_percent_of_the_mean_size": 6.9, "mean_absolute_difference_in_changes_between_members_as_percent_of_their_mean_size": 3.5}}}, {"quantity": "the fall in the conductivity, as a mean over directions, at 300 K with 1e20 defects per cm³, in per cent", "methods_and_checks": ["Each value is from VASP's force constants in that method, our T-matrix for one defect, and phono3py's Boltzmann equation, with our own sum over the three lowest branches. HSE06 and PBEsol take part of their force constants from r²SCAN, so the three aren't independent. Scattering by free carriers is left out, and for dopants that give them the measured added resistivity is typically four times r²SCAN's. For other impurities r²SCAN's is typically off by a factor of 1.6, either way. Both missed our pass mark of 1.5. Defects nearly always lower the conductivity, so the tally of signs says little here."], "members": [{"member": "a charge of +1", "note": "It's at 2a (0, 0, 0).", "r²SCAN": 64.9, "HSE06": 67.0, "PBEsol": 66.3}, {"member": "a charge of −2", "note": "It's at 2a (0, 0, 0).", "r²SCAN": 58.0, "HSE06": 60.1, "PBEsol": 60.1}], "agreement": {"margin": 1.0, "all methods": {"on_each_member's_sign": {"agree": 2, "disagree": 0}, "on_each_pair's_order": {"agree": 1, "disagree": 0}}, "HSE06 against r²SCAN": {"on_each_member's_sign": {"agree": 2, "disagree": 0}, "on_each_pair's_order": {"agree": 1, "disagree": 0}, "mean_difference": 2.1, "mean_absolute_difference_as_percent_of_the_mean_size": 3.4, "mean_absolute_difference_in_changes_between_members_as_percent_of_their_mean_size": 0.0}, "PBEsol against r²SCAN": {"on_each_member's_sign": {"agree": 2, "disagree": 0}, "on_each_pair's_order": {"agree": 1, "disagree": 0}, "mean_difference": 1.75, "mean_absolute_difference_as_percent_of_the_mean_size": 2.8, "mean_absolute_difference_in_changes_between_members_as_percent_of_their_mean_size": 10.1}}}, {"quantity": "the guest's mean stiffness against being moved alone, as a change in per cent from that of the atom that it replaces", "methods_and_checks": ["Each value is from VASP's force constants in that method, our T-matrix for one defect, and phono3py's Boltzmann equation, with our own sum over the three lowest branches. HSE06 and PBEsol take part of their force constants from r²SCAN, so the three aren't independent. Scattering by free carriers is left out, and for dopants that give them the measured added resistivity is typically four times r²SCAN's. For other impurities r²SCAN's is typically off by a factor of 1.6, either way. Both missed our pass mark of 1.5."], "members": [{"member": "a charge of +1", "note": "It's at 2a (0, 0, 0).", "r²SCAN": -55.0, "HSE06": -56.0, "PBEsol": -56.0}, {"member": "a charge of −2", "note": "It's at 2a (0, 0, 0).", "r²SCAN": -36.0, "HSE06": -38.0, "PBEsol": -38.0}], "agreement": {"margin": 2.0, "all methods": {"on_each_member's_sign": {"agree": 2, "disagree": 0}, "on_each_pair's_order": {"agree": 1, "disagree": 0}}, "HSE06 against r²SCAN": {"on_each_member's_sign": {"agree": 2, "disagree": 0}, "on_each_pair's_order": {"agree": 1, "disagree": 0}, "mean_difference": -1.5, "mean_absolute_difference_as_percent_of_the_mean_size": 3.3, "mean_absolute_difference_in_changes_between_members_as_percent_of_their_mean_size": 5.3}, "PBEsol against r²SCAN": {"on_each_member's_sign": {"agree": 2, "disagree": 0}, "on_each_pair's_order": {"agree": 1, "disagree": 0}, "mean_difference": -1.5, "mean_absolute_difference_as_percent_of_the_mean_size": 3.3, "mean_absolute_difference_in_changes_between_members_as_percent_of_their_mean_size": 5.3}}}]}